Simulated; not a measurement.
{"material": "amorphous Ta₇₁Zr₁₇Hf₁₂ oxide", "family": "amorphous high-κ oxides", "design": {"base": "Ta", "second": "Zr", "second_percent": 17, "third": "Hf", "third_percent": 12, "fourth": null, "fourth_percent": 0, "nitrogen": 0}, "nominal_atomic_percent": {"Hf": 3.58, "O": 70.19, "Ta": 21.16, "Zr": 5.07}, "method": "One cell of this glass, which learned potentials quenched from the melt and DFT then relaxed. One cell's values scatter about the glass's. Springs kept the hot anions from pairing. So fast a quench leaves more disorder than a real glass has, and the composition may really crystallise or unmix. VASP then calculated the cells in r²SCAN+rVV10 at one k-point, without spin. A cell counts as relaxed if no force is over 0.15 eV/Å. A learned potential proposes how the ions follow a strain or a field, and directions in which it slides are pinned. That can leave one cell's modulus a fifth too high. The moduli are Voigt's averages, an upper bound. Neighbours are counted within 1.32 times the cation's usual distance to its three nearest anions, and their means are over the cations. The mean bond length averages each kind of bond's median. The formation energy is from the elements' crystals and molecules, whose runs had their own cutoff and k-meshes, with no correction. The electrons' responses are plain r²SCAN's. The spectrum is of independent electrons on a finer mesh, with the empty bands raised by HSE06's shift. Tauc's line is fitted where α is 30,000 to 200,000 per cm, and no gap is given where it ends well below the cells' lowest transitions. The index is at 633 nm, from ε∞ in a finite field, with that spectrum's dispersion.", "check_against_measurements": {"summary": "Against measurements on dense films and bulk glasses of oxides and oxynitrides, this method's mean error, and its root-mean-square error in a change, were: density 1% low and 5% (45 cases); Young's modulus 18% low and 21% (29 cases); index 1% high and 3% (34 cases); dielectric constant κ 3% low and 37% (76 cases); Tauc gap 13% low and 23% (31 cases, and 1 with no value). Over amorphous materials of all sorts, they were 1% high and 2% for 50 bond lengths, and 1% high and 13% for 53 coordination numbers. No formation energy or thermal conductivity was compared.", "properties": {"density": {"bar": "met", "least_change_taken_as_resolved": "12%"}, "Young's modulus": {"bar": "missed, with an error in a change of 21% (23% among films), against a bar of 11% and 64% for predicting no change", "least_change_taken_as_resolved": "26%"}, "refractive index": {"bar": "missed, with an error in a change of 4.1% among films, against a bar of 3.5% and 19% for predicting no change", "least_change_taken_as_resolved": "7%"}, "dielectric constant κ": {"bar": "missed, with an error in a change of 37% (45% among films), against a bar of 15% and 90% for predicting no change", "least_change_taken_as_resolved": "57%"}, "Tauc gap": {"bar": "missed, with an error in a change of 23%, against a bar of 9% and 39% for predicting no change", "least_change_taken_as_resolved": "26%"}, "mean bond length": {"bar": "missed, with an error in a change of 2.7% among films, against a bar of 2% and 22% for predicting no change", "least_change_taken_as_resolved": "4%"}, "mean coordination number": {"bar": "missed, with an error in a change of 13% (15% among films), against a bar of 10% and 69% for predicting no change", "least_change_taken_as_resolved": "17%"}}}, "atoms_in_the_cell": {"Hf": 4, "O": 73, "Ta": 22, "Zr": 5}, "density_g_per_cm3": 7.523, "youngs_modulus_gpa": 114.616, "mean_coordination": 5.871, "mean_bond_length_angstrom": 2.012, "formation_energy_ev_per_atom": -3.217, "static_dielectric_constant": 19.31, "refractive_index": 2.123, "tauc_gap_ev": 4.86, "bulk_modulus_gpa": 94.283, "shear_modulus_gpa": 44.172, "electronic_dielectric_constant": 4.33, "hse06_gap_between_levels_at_gamma_ev": 4.817, "failures": [], "structure_from_the_learned_potential": {"cubic_cell_side_angstrom": 11.228, "positions_angstrom": {"Hf": [[2.612, 6.578, 1.315], [1.459, 1.037, 9.698], [5.772, 5.196, 5.595], [0.293, 7.567, 5.907]], "O": [[5.664, 10.75, 8.66], [2.451, 11.216, 11.019], [4.942, 2.095, 6.794], [4.582, 6.587, 6.158], [8.263, 1.838, 0.082], [8.009, 10.634, 6.076], [8.987, 5.572, 7.455], [10.927, 0.84, 10.668], [6.524, 2.189, 2.389], [5.137, 6.803, 9.322], [1.962, 3.607, 1.483], [6.369, 4.745, 3.664], [8.284, 0.187, 2.201], [0.627, 6.104, 0.742], [4.461, 4.248, 2.239], [9.052, 5.227, 3.57], [1.302, 2.967, 9.974], [7.106, 8.507, 10.118], [7.247, 9.051, 4.293], [7.59, 4.135, 1.431], [1.398, 4.179, 7.369], [2.229, 7.57, 5.995], [1.277, 9.635, 1.722], [3.801, 4.108, 5.135], [9.704, 8.769, 1.857], [6.273, 4.7, 7.471], [1.039, 11.04, 4.218], [0.83, 0.065, 8.055], [10.884, 0.431, 2.11], [2.56, 5.413, 10.644], [3.67, 1.917, 3.27], [5.907, 10.98, 3.544], [7.459, 2.181, 7.615], [10.72, 1.356, 5.596], [2.367, 5.677, 3.112], [8.924, 8.797, 7.741], [6.124, 8.613, 7.149], [10.906, 5.561, 5.803], [9.854, 3.254, 7.612], [3.948, 4.2, 8.598], [4.174, 10.497, 1.936], [8.897, 10.194, 11.073], [7.521, 6.555, 0.966], [8.095, 4.353, 9.84], [10.362, 3.841, 0.723], [6.108, 2.354, 9.705], [3.376, 1.456, 8.817], [9.734, 10.403, 4.114], [11.144, 9.16, 9.715], [4.578, 8.937, 4.649], [7.957, 4.059, 5.594], [4.471, 9.278, 10.753], [7.91, 1.505, 4.691], [2.165, 1.643, 6.259], [0.251, 6.888, 8.022], [6.758, 9.091, 1.609], [5.082, 1.452, 0.562], [2.949, 10.192, 6.23], [3.549, 8.239, 2.085], [5.687, 7.064, 2.925], [0.083, 9.535, 6.543], [10.916, 5.134, 9.729], [3.765, 8.658, 8.204], [5.692, 4.379, 11.134], [4.528, 6.306, 0.712], [9.413, 7.69, 5.489], [2.086, 8.036, 11.049], [0.393, 8.15, 3.976], [1.308, 2.864, 3.86], [9.574, 7.168, 10.85], [7.216, 6.67, 5.594], [9.424, 0.258, 8.247], [9.811, 2.605, 3.204]], "Ta": [[7.9, 10.915, 3.961], [7.714, 8.66, 6.166], [6.581, 2.656, 0.326], [1.449, 11.176, 6.125], [4.965, 1.008, 2.415], [2.93, 3.893, 3.285], [5.961, 5.524, 1.852], [10.981, 4.872, 7.769], [2.857, 9.635, 0.661], [8.136, 8.468, 0.497], [4.383, 5.302, 10.022], [11.026, 9.546, 2.926], [8.976, 5.777, 5.315], [3.872, 8.321, 6.352], [0.005, 1.559, 3.76], [10.365, 9.903, 8.207], [7.916, 4.009, 7.984], [9.522, 0.512, 0.638], [5.249, 8.944, 2.93], [0.88, 4.18, 0.11], [5.41, 8.849, 9.224], [5.187, 1.317, 8.453]], "Zr": [[3.189, 3.222, 6.911], [8.904, 1.288, 6.615], [9.021, 5.222, 0.131], [7.971, 3.348, 3.535], [0.299, 7.224, 10.139]]}}, "structure_relaxed_by_dft": {"cubic_cell_side_angstrom": 11.173, "positions_angstrom": {"Hf": [[2.549, 6.554, 1.35], [1.53, 1.038, 9.594], [5.713, 5.11, 5.625], [0.297, 7.494, 5.848]], "O": [[5.675, 10.743, 8.602], [2.489, 0.014, 10.933], [4.979, 2.192, 6.649], [4.564, 6.53, 6.182], [8.202, 1.82, 0.014], [7.996, 10.566, 6.031], [8.917, 5.513, 7.457], [10.927, 0.841, 10.552], [6.478, 2.188, 2.389], [5.116, 6.813, 9.292], [1.995, 3.597, 1.482], [6.323, 4.727, 3.684], [8.274, 0.215, 2.154], [0.553, 6.049, 0.772], [4.444, 4.217, 2.269], [8.995, 5.19, 3.555], [1.369, 2.958, 9.892], [7.093, 8.492, 10.044], [7.23, 9.006, 4.246], [7.562, 4.115, 1.458], [1.348, 4.103, 7.321], [2.224, 7.502, 5.964], [1.243, 9.598, 1.655], [3.767, 4.104, 5.14], [9.632, 8.728, 1.856], [6.245, 4.698, 7.527], [1.053, 10.96, 4.144], [0.83, 0.036, 7.999], [10.858, 0.475, 2.052], [2.481, 5.434, 10.575], [3.611, 1.918, 3.288], [5.882, 10.933, 3.501], [7.356, 2.111, 7.626], [10.689, 1.283, 5.589], [2.346, 5.673, 3.149], [8.888, 8.724, 7.696], [6.073, 8.586, 7.115], [10.825, 5.498, 5.775], [9.75, 3.194, 7.581], [3.895, 4.224, 8.571], [4.115, 10.466, 1.945], [8.891, 10.148, 10.979], [7.489, 6.537, 0.984], [8.078, 4.326, 9.891], [10.332, 3.719, 0.721], [6.04, 2.454, 9.644], [3.432, 1.52, 8.632], [9.719, 10.411, 4.068], [11.113, 9.095, 9.675], [4.583, 8.884, 4.641], [7.866, 4.014, 5.603], [4.476, 9.245, 10.707], [7.843, 1.489, 4.696], [2.158, 1.608, 6.185], [0.25, 6.819, 7.964], [6.718, 9.067, 1.585], [5.047, 1.462, 0.544], [2.943, 10.126, 6.179], [3.51, 8.214, 2.079], [5.658, 7.045, 2.912], [0.084, 9.451, 6.492], [10.852, 5.079, 9.698], [3.714, 8.653, 8.186], [5.668, 4.401, 11.112], [4.448, 6.257, 0.739], [9.367, 7.638, 5.438], [2.072, 7.986, 10.992], [0.416, 8.085, 3.924], [1.265, 2.876, 3.855], [9.531, 7.139, 10.793], [7.154, 6.625, 5.598], [9.365, 0.246, 8.213], [9.733, 2.576, 3.219]], "Ta": [[7.864, 10.87, 3.908], [7.682, 8.601, 6.126], [6.549, 2.669, 0.33], [1.425, 11.092, 6.066], [4.905, 1.026, 2.399], [2.905, 3.883, 3.327], [5.925, 5.499, 1.871], [10.901, 4.834, 7.74], [2.87, 9.589, 0.63], [8.119, 8.424, 0.483], [4.343, 5.32, 9.996], [10.994, 9.502, 2.897], [8.897, 5.726, 5.307], [3.864, 8.273, 6.337], [11.17, 1.53, 3.731], [10.33, 9.843, 8.172], [7.853, 3.962, 8.046], [9.506, 0.54, 0.577], [5.225, 8.923, 2.905], [0.899, 4.129, 0.107], [5.409, 8.836, 9.151], [5.303, 1.379, 8.305]], "Zr": [[3.155, 3.159, 6.931], [8.869, 1.29, 6.596], [9.039, 5.201, 0.226], [7.899, 3.312, 3.546], [0.33, 7.167, 10.08]]}}, "run_times": ["melt and quench on the learned potential PET-MAD-S 1.6 (with VASP's single points, to correct its pressure), 6 runs (97 to 104 atoms): 7,188 to 8,167 s each on 4 vCPUs (AMD EPYC).", "r²SCAN+rVV10 relaxation in VASP, 6 runs (97 to 104 atoms): 463 to 1,529 s each on 16 vCPUs (AMD EPYC, Intel Xeon).", "r²SCAN response to a field in VASP, 4 runs (97 to 104 atoms): 1,537 to 3,629 s each on 16 vCPUs (AMD EPYC, Intel Xeon).", "r²SCAN+rVV10 force constants in VASP, 4 runs (97 to 104 atoms): 572 to 1,740 s each on 16 vCPUs (AMD EPYC).", "r²SCAN+rVV10 elastic constants in VASP, 6 runs (97 to 104 atoms): 1,042 to 1,625 s each on 16 vCPUs (AMD EPYC).", "HSE06 levels in VASP, 4 runs (97 to 104 atoms): 313 to 754 s each on 16 vCPUs (AMD EPYC).", "r²SCAN optical spectrum in VASP, 4 runs (97 to 104 atoms): 619 to 1,397 s each on 16 vCPUs (AMD EPYC).", "r²SCAN response to a field in VASP (again, by damped steps, as the Born charges had missed their sum rule) (97 atoms): 3,913 s on 16 vCPUs (AMD EPYC)."]}